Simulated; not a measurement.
{"series": "Ions by the loss of Cl from ZrCl₃₋ₙ(NH2)ₙ, in the gas", "what_changes": "the number of Cl ligands that NH2 replaces, n", "about": "These values are gathered from the members' own records, and the series may have further members that aren't given here. A pair of members is compared in the methods that have both. The methods disagree on it if two put it in opposite orders, each by more than any stated margin, and it's otherwise too close to tell if one is within that margin. Signs are counted likewise. A percentage is null where the mean size is within the margin. Agreement between methods doesn't show that they're right.", "quantities": [{"quantity": "the threshold at 0 K of dissociative attachment, with the electron on what is lost, in eV", "methods_and_checks": ["A threshold is the least energy that an electron has to bring for the parts at rest, with no barrier or resonance calculated, and a negative one means that the step gives out energy. Single points in PySCF, in a triple-zeta basis with diffuse functions (quadruple zeta for CCSD(T)), on ωB97X-D3(BJ) structures, with a shared spin–orbit shift and, unless the value is vertical, zero-point energy. A member may never have been made. Each ion has the lowest form that any start reached. Other isomers weren't searched for, and may lie lower. Thresholds of attachment aren't checked against measurements."], "members": [{"member": "e⁻ + ZrCl3 → ZrCl2 + Cl⁻", "ωB97M-V": 1.68, "PBE0-D3(BJ)": 1.69, "r²SCAN-D4": 1.72, "B2GP-PLYP-D3(BJ)": 1.78, "CCSD(T)": 1.76}, {"member": "e⁻ + ZrCl2(NH2) → ZrCl(NH2) + Cl⁻", "note": "The singlet of ZrCl(NH2) lies too close to its triplet to be sure of its spin.", "ωB97M-V": 1.87, "PBE0-D3(BJ)": 1.85, "r²SCAN-D4": 1.87, "B2GP-PLYP-D3(BJ)": 1.96, "CCSD(T)": 1.94}, {"member": "e⁻ + ZrCl(NH2)2 → Zr(NH2)2 + Cl⁻", "note": "The methods disagree on the spin of Zr(NH2)2: the triplet is lower in PBE0-D3(BJ) and r²SCAN-D4, by up to 0.05 eV. The relaxed Zr(NH2)2 is taken as the singlet in every method. In ωB97M-V, Zr(NH2)2 is a mixture of spins (⟨S²⟩ is 0.58, against 0.00 for a pure singlet), and no energy is corrected for that.", "ωB97M-V": 1.89, "PBE0-D3(BJ)": 1.96, "r²SCAN-D4": 1.98, "B2GP-PLYP-D3(BJ)": 2.04, "CCSD(T)": 1.95}], "agreement": {"margin": 0.05, "all methods": {"on_each_member's_sign": {"agree": 3, "disagree": 0}, "on_each_pair's_order": {"agree": 2, "disagree": 0, "too_close_to_tell": 1}}, "PBE0-D3(BJ) against ωB97M-V": {"on_each_member's_sign": {"agree": 3, "disagree": 0}, "on_each_pair's_order": {"agree": 2, "disagree": 0, "too_close_to_tell": 1}, "mean_difference": 0.02, "mean_absolute_difference_as_percent_of_the_mean_size": 1.8, "mean_absolute_difference_in_changes_between_members_as_percent_of_their_mean_size": 42.9}, "r²SCAN-D4 against ωB97M-V": {"on_each_member's_sign": {"agree": 3, "disagree": 0}, "on_each_pair's_order": {"agree": 2, "disagree": 0, "too_close_to_tell": 1}, "mean_difference": 0.0433, "mean_absolute_difference_as_percent_of_the_mean_size": 2.4, "mean_absolute_difference_in_changes_between_members_as_percent_of_their_mean_size": 42.9}, "B2GP-PLYP-D3(BJ) against ωB97M-V": {"on_each_member's_sign": {"agree": 3, "disagree": 0}, "on_each_pair's_order": {"agree": 2, "disagree": 0, "too_close_to_tell": 1}, "mean_difference": 0.113, "mean_absolute_difference_as_percent_of_the_mean_size": 6.3, "mean_absolute_difference_in_changes_between_members_as_percent_of_their_mean_size": 28.6}, "CCSD(T) against ωB97M-V": {"on_each_member's_sign": {"agree": 3, "disagree": 0}, "on_each_pair's_order": {"agree": 2, "disagree": 0, "too_close_to_tell": 1}, "mean_difference": 0.07, "mean_absolute_difference_as_percent_of_the_mean_size": 3.9, "mean_absolute_difference_in_changes_between_members_as_percent_of_their_mean_size": 9.5}}}, {"quantity": "the threshold at 0 K of dissociative ionisation, in eV", "methods_and_checks": ["A threshold is the least energy that an electron has to bring for the parts at rest, with no barrier or resonance calculated, and a negative one means that the step gives out energy. Single points in PySCF, in a triple-zeta basis with diffuse functions (quadruple zeta for CCSD(T)), on ωB97X-D3(BJ) structures, with a shared spin–orbit shift and, unless the value is vertical, zero-point energy. A member may never have been made. Each ion has the lowest form that any start reached. Other isomers weren't searched for, and may lie lower. The check that follows covers only the members that are marked as within it. On 16 measured thresholds of dissociative ionisation (of halomethanes, three hydrides and three carbonyls), ωB97M-V is off by a mean of 0.25 eV (2.1%), which passes the limit of 3% that was set beforehand, as do its trends."], "members": [{"member": "e⁻ + ZrCl3 → ZrCl2⁺ + Cl + 2 e⁻", "ωB97M-V": 12.47, "PBE0-D3(BJ)": 12.44, "r²SCAN-D4": 12.49, "B2GP-PLYP-D3(BJ)": 12.52, "CCSD(T)": 12.54}, {"member": "e⁻ + ZrCl2(NH2) → ZrCl(NH2)⁺ + Cl + 2 e⁻", "ωB97M-V": 11.96, "PBE0-D3(BJ)": 11.91, "r²SCAN-D4": 11.97, "B2GP-PLYP-D3(BJ)": 12.0, "CCSD(T)": 12.03}, {"member": "e⁻ + ZrCl(NH2)2 → Zr(NH2)2⁺ + Cl + 2 e⁻", "ωB97M-V": 11.45, "PBE0-D3(BJ)": 11.4, "r²SCAN-D4": 11.47, "B2GP-PLYP-D3(BJ)": 11.47, "CCSD(T)": 11.51}], "agreement": {"margin": 0.05, "all methods": {"on_each_member's_sign": {"agree": 3, "disagree": 0}, "on_each_pair's_order": {"agree": 3, "disagree": 0}}, "PBE0-D3(BJ) against ωB97M-V": {"on_each_member's_sign": {"agree": 3, "disagree": 0}, "on_each_pair's_order": {"agree": 3, "disagree": 0}, "mean_difference": -0.0433, "mean_absolute_difference_as_percent_of_the_mean_size": 0.4, "mean_absolute_difference_in_changes_between_members_as_percent_of_their_mean_size": 2.0}, "r²SCAN-D4 against ωB97M-V": {"on_each_member's_sign": {"agree": 3, "disagree": 0}, "on_each_pair's_order": {"agree": 3, "disagree": 0}, "mean_difference": 0.0167, "mean_absolute_difference_as_percent_of_the_mean_size": 0.1, "mean_absolute_difference_in_changes_between_members_as_percent_of_their_mean_size": 1.0}, "B2GP-PLYP-D3(BJ) against ωB97M-V": {"on_each_member's_sign": {"agree": 3, "disagree": 0}, "on_each_pair's_order": {"agree": 3, "disagree": 0}, "mean_difference": 0.0367, "mean_absolute_difference_as_percent_of_the_mean_size": 0.3, "mean_absolute_difference_in_changes_between_members_as_percent_of_their_mean_size": 2.9}, "CCSD(T) against ωB97M-V": {"on_each_member's_sign": {"agree": 3, "disagree": 0}, "on_each_pair's_order": {"agree": 3, "disagree": 0}, "mean_difference": 0.0667, "mean_absolute_difference_as_percent_of_the_mean_size": 0.6, "mean_absolute_difference_in_changes_between_members_as_percent_of_their_mean_size": 1.0}}}, {"quantity": "the threshold at 0 K of dissociative attachment, with the electron on what remains, in eV", "methods_and_checks": ["A threshold is the least energy that an electron has to bring for the parts at rest, with no barrier or resonance calculated, and a negative one means that the step gives out energy. Single points in PySCF, in a triple-zeta basis with diffuse functions (quadruple zeta for CCSD(T)), on ωB97X-D3(BJ) structures, with a shared spin–orbit shift and, unless the value is vertical, zero-point energy. A member may never have been made. Each ion has the lowest form that any start reached. Other isomers weren't searched for, and may lie lower. Thresholds of attachment aren't checked against measurements."], "members": [{"member": "e⁻ + ZrCl3 → ZrCl2⁻ + Cl", "ωB97M-V": 3.72, "PBE0-D3(BJ)": 3.95, "r²SCAN-D4": 3.96, "B2GP-PLYP-D3(BJ)": 3.82, "CCSD(T)": 3.7}, {"member": "e⁻ + ZrCl2(NH2) → ZrCl(NH2)⁻ + Cl", "ωB97M-V": 4.43, "PBE0-D3(BJ)": 4.56, "r²SCAN-D4": 4.73, "B2GP-PLYP-D3(BJ)": 4.5, "CCSD(T)": 4.33}, {"member": "e⁻ + ZrCl(NH2)2 → Zr(NH2)2⁻ + Cl", "note": "In the reference determinant of B2GP-PLYP-D3(BJ), Zr(NH2)2⁻ is a mixture of spins (⟨S²⟩ is 0.95, against 0.75 for a pure doublet), which makes B2GP-PLYP-D3(BJ) less sure.", "ωB97M-V": 4.99, "PBE0-D3(BJ)": 5.03, "r²SCAN-D4": 5.14, "B2GP-PLYP-D3(BJ)": 5.05, "CCSD(T)": 4.85}], "agreement": {"margin": 0.05, "all methods": {"on_each_member's_sign": {"agree": 3, "disagree": 0}, "on_each_pair's_order": {"agree": 3, "disagree": 0}}, "PBE0-D3(BJ) against ωB97M-V": {"on_each_member's_sign": {"agree": 3, "disagree": 0}, "on_each_pair's_order": {"agree": 3, "disagree": 0}, "mean_difference": 0.133, "mean_absolute_difference_as_percent_of_the_mean_size": 3.0, "mean_absolute_difference_in_changes_between_members_as_percent_of_their_mean_size": 15.0}, "r²SCAN-D4 against ωB97M-V": {"on_each_member's_sign": {"agree": 3, "disagree": 0}, "on_each_pair's_order": {"agree": 3, "disagree": 0}, "mean_difference": 0.23, "mean_absolute_difference_as_percent_of_the_mean_size": 5.3, "mean_absolute_difference_in_changes_between_members_as_percent_of_their_mean_size": 11.8}, "B2GP-PLYP-D3(BJ) against ωB97M-V": {"on_each_member's_sign": {"agree": 3, "disagree": 0}, "on_each_pair's_order": {"agree": 3, "disagree": 0}, "mean_difference": 0.0767, "mean_absolute_difference_as_percent_of_the_mean_size": 1.8, "mean_absolute_difference_in_changes_between_members_as_percent_of_their_mean_size": 3.1}, "CCSD(T) against ωB97M-V": {"on_each_member's_sign": {"agree": 3, "disagree": 0}, "on_each_pair's_order": {"agree": 3, "disagree": 0}, "mean_difference": -0.0867, "mean_absolute_difference_as_percent_of_the_mean_size": 2.0, "mean_absolute_difference_in_changes_between_members_as_percent_of_their_mean_size": 9.4}}}]}